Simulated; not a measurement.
{"material": "amorphous SiO₂/largely crystalline HfO₂ with an oxide layer of 75% Ta and 25% Dy", "family": "dipole layers between amorphous silica and largely crystalline hafnia", "design": {"dopant": "Dy", "codopant": "Ta", "share": 75}, "added_cations_1e14_per_cm2": {"Dy": 1.81, "Ta": 5.44}, "method": "Learned potentials made this structure. NEP89 quenched the two films, and PET-MAD relaxed them, and then, with every mass set to 25 u, melted the middle of the stack at 5000 K, held it at 3200 K for 4.5 ps, cooled it to 1400 K in 9 ps and then to 100 K, and relaxed it. r²SCAN in our DFT code at 500 eV (PAW, Γ point, dipole correction) then relaxed it for up to 12 steps, towards 0.12 eV/Å. Atoms tagged 0 stayed where the potentials put them, and those tagged 2 moved as one body. The undoped stacks' and crystalline oxides' values were calculated beforehand in our DFT code, with the same PAW files. A threshold shift is the vacuum step of a blank, which is the same stack with a layer of HfO₂, less this stack's. The learned potential is poor for open 4f shells, so it melted Y in place of Dy, and only the DFT relaxation tells the two apart. There Dy is trivalent, with its 4f electrons held in the core, so their levels are left out of the gap.", "check_against_measurements": "This method missed its check: for six elements, differences between mean shifts were 0.32 V off, where 0.25 was allowed and predicting no change gives 0.44. That supports a large change's direction, and not its size. The other quantities are unchecked. Measured with Dy alone, in other stacks: about −0.25 V from a 1 nm cap, of which an unknown share reached the interface (Van Elshocht et al., Journal of Vacuum Science and Technology B 27, 209, 2009).", "limits": "There is no silicon channel, gate metal or fixed charge, and the layer was put at the interface by hand. The potentials have no explicit long-range electrostatics. PET-MAD's energies favour large dipoles more than r²SCAN's do, so it probably exaggerates differences between layers. The slab's free faces can set its gap. The melt's height is fixed by an assumed volume for each oxide, which the added thickness mostly repeats.", "note": "This is one small glass. Its step scatters from glass to glass by 0.6 to 1.2 V, depending on the layer, so only the mean of many is a prediction. A state's shares are as our DFT code divides it among the atoms, and another division would give other shares.", "caution": "Some of these results are doubtful; see the notes after them.", "zero_of_the_shifts": "The blank only adds HfO₂ to HfO₂, which should shift nothing, yet its vacuum step lies 0.26 ± 0.05 V from that of the stack with no layer, for an unknown cause. So the zero of these shifts is unsure by about that much, and those from the blank were mostly more negative than the measured ones. This layer's mean shift is negative from the blank and positive from the stack with no layer, so the calculation doesn't show which way it moves a threshold.", "threshold_shift_of_all_cells_V": {"mean": -0.129, "standard_error": 0.079, "cells": 127, "mean_from_the_stack_with_no_layer": 0.136}, "r2SCAN": {"vacuum_step_hafnia_less_silica_eV": -2.535, "slab_gap_eV": 2.838, "highest_filled_state_shares": {"Si": 0.03, "O": 0.96, "Hf": 0.0, "Ta": 0.0, "Dy": 0.01}, "lowest_empty_state_shares": {"Si": 0.0, "O": 0.36, "Hf": 0.09, "Ta": 0.55, "Dy": 0.0}, "threshold_shift_V": 1.008, "largest_force_left_eV_per_angstrom": 0.087, "dopants": {"Dy": {"effective_coordination_number": 4.33, "oxygen_bond_angstrom": 2.183, "share_of_its_oxygens_on_Si": 0.3, "share_of_its_oxygens_on_Hf": 0.5}, "Ta": {"effective_coordination_number": 5.48, "oxygen_bond_angstrom": 1.978, "share_of_its_oxygens_on_Si": 0.13, "share_of_its_oxygens_on_Hf": 0.77}}, "Si_O_Si_bridges": 44, "oxygens_on_one_Si": 8, "O_O_bonds": 0}, "structure_from_the_learned_potentials": {"cell_angstrom": [10.5, 10.5, 30.0], "elements": "Si O O O O O O O O O Si O Si O O Si Si Si O O O O Si O O O O O Si O O Si O O O Si Si O O O O O O O O Si O Si O O Si Si Si O Si Si Si Si O O Si O O Si O O O Si O O Si O O O Hf Hf Hf O O Hf Hf O O O O Hf O O O Hf O O Hf O O O Hf O O Hf Hf Hf O Hf O O O O Hf O Hf O O O Hf Hf O O O O Hf O Hf O Hf O O O O Hf O O O O O O O Hf O O O O Hf Hf O O Ta Ta O O Ta O O O O Ta O Dy O O Ta O Dy O Ta O O O O O", "tags": "10111111100010110000100100100100111111000100100010111111100011001100011121121111111122221112121212122121122122222111212221212212122211211121122211111111111111111111111111", "positions_angstrom": [[9.96, 5.082, 12.414], [1.604, 3.578, 8.869], [8.972, 1.563, 10.002], [0.953, 2.046, 10.856], [8.358, 4.963, 12.069], [7.947, 9.61, 10.061], [4.419, 7.769, 13.457], [6.166, 5.066, 10.688], [5.427, 9.419, 10.837], [5.848, 6.997, 9.232], [1.526, 3.075, 7.336], [8.261, 9.441, 5.605], [6.957, 9.082, 11.302], [1.726, 1.472, 7.271], [10.107, 6.708, 12.392], [0.935, 7.612, 12.359], [8.939, 3.014, 6.251], [4.393, 4.19, 7.278], [9.164, 0.213, 7.728], [5.529, 4.785, 6.22], [4.493, 1.38, 10.418], [5.599, 0.946, 6.433], [9.341, 0.075, 6.11], [0.631, 8.607, 13.699], [7.541, 5.536, 7.789], [2.897, 3.779, 6.672], [4.019, 2.737, 14.678], [0.413, 10.182, 5.848], [8.28, 0.438, 9.048], [2.159, 6.684, 12.84], [4.138, 5.215, 8.511], [7.196, 8.347, 6.237], [0.474, 4.547, 11.226], [7.004, 7.456, 11.724], [0.174, 10.261, 10.138], [10.197, 1.063, 10.975], [1.44, 9.373, 9.78], [6.649, 4.352, 18.738], [1.435, 9.415, 8.088], [3.192, 10.084, 6.2], [8.231, 4.339, 5.548], [7.317, 9.784, 12.68], [5.116, 2.912, 7.974], [6.744, 0.899, 8.763], [8.385, 6.481, 9.922], [7.1, 5.345, 6.23], [7.702, 2.66, 7.275], [7.386, 6.855, 8.733], [2.861, 9.878, 10.335], [7.171, 6.848, 5.549], [1.475, 3.497, 10.49], [4.939, 5.818, 9.862], [3.423, 1.279, 14.245], [9.874, 0.792, 12.491], [4.382, 10.31, 10.017], [7.465, 5.98, 11.19], [3.957, 2.313, 11.606], [1.708, 10.411, 6.832], [7.702, 8.119, 7.766], [9.097, 1.572, 5.459], [4.925, 3.79, 13.816], [4.178, 5.165, 13.442], [4.488, 10.1, 8.429], [6.295, 1.896, 7.572], [1.18, 8.102, 10.82], [3.124, 1.377, 12.662], [5.653, 8.899, 6.255], [4.717, 10.113, 6.82], [10.487, 3.394, 6.762], [3.011, 3.532, 11.062], [3.757, 6.517, 12.659], [3.973, 6.391, 11.031], [4.698, 6.014, 24.541], [3.633, 5.899, 20.758], [1.861, 1.165, 17.082], [6.137, 9.518, 23.014], [7.741, 7.955, 16.762], [3.145, 2.59, 17.247], [6.199, 4.178, 14.752], [7.578, 0.874, 20.371], [5.188, 5.978, 19.107], [0.798, 9.578, 17.065], [6.502, 2.592, 20.899], [8.948, 6.1, 20.619], [2.257, 6.016, 24.489], [0.887, 2.517, 23.009], [9.949, 9.516, 24.54], [5.022, 0.767, 22.723], [6.566, 7.725, 18.711], [5.058, 9.459, 18.9], [8.277, 3.225, 16.599], [10.271, 7.767, 22.726], [2.652, 7.736, 20.478], [5.024, 7.766, 22.727], [4.495, 0.042, 14.477], [10.273, 4.267, 22.725], [0.03, 9.335, 19.046], [2.257, 2.517, 24.482], [3.704, 9.544, 20.588], [8.803, 4.265, 24.118], [6.14, 2.516, 23.019], [7.764, 4.26, 20.407], [9.949, 6.016, 24.54], [7.795, 7.862, 20.348], [8.084, 5.814, 16.434], [5.023, 4.265, 22.726], [2.298, 0.764, 22.527], [9.352, 4.312, 18.848], [0.888, 6.017, 23.014], [2.257, 9.52, 24.487], [3.551, 4.264, 24.115], [7.508, 2.519, 24.496], [7.551, 4.262, 22.534], [9.22, 7.705, 18.616], [4.6, 2.391, 18.512], [10.445, 6.045, 19.293], [7.55, 0.772, 22.534], [3.559, 2.456, 20.482], [7.55, 7.766, 22.533], [4.698, 9.516, 24.538], [3.551, 0.765, 24.112], [9.024, 2.544, 20.641], [6.137, 6.015, 23.016], [5.96, 2.447, 16.941], [3.552, 7.765, 24.116], [7.507, 9.52, 24.487], [8.927, 9.653, 20.272], [2.301, 4.268, 22.528], [1.117, 2.614, 20.833], [8.802, 7.766, 24.116], [9.951, 2.515, 24.538], [10.271, 0.766, 22.722], [6.331, 8.1, 15.408], [5.357, 5.688, 17.078], [4.698, 2.514, 24.541], [6.071, 0.857, 18.965], [1.153, 9.474, 20.826], [2.478, 0.676, 20.45], [7.508, 6.017, 24.489], [0.543, 6.46, 16.396], [6.417, 6.024, 20.811], [2.3, 7.766, 22.532], [0.888, 9.516, 23.013], [8.803, 0.766, 24.117], [7.492, 9.883, 17.357], [0.877, 0.821, 19.065], [2.634, 4.242, 20.442], [6.704, 4.468, 16.564], [9.314, 8.473, 15.629], [5.2, 2.985, 12.426], [7.589, 1.297, 16.99], [1.224, 7.679, 19.036], [1.165, 5.958, 20.92], [6.442, 9.49, 20.787], [0.375, 2.555, 17.257], [4.563, 8.781, 15.133], [2.133, 0.908, 15.152], [9.988, 4.427, 15.951], [4.022, 7.642, 18.988], [3.46, 0.552, 18.608], [0.827, 8.15, 15.686], [10.213, 4.462, 13.875], [8.981, 10.014, 13.857], [2.72, 8.204, 15.535], [10.368, 2.674, 19.212], [4.67, 9.361, 16.975], [8.782, 1.396, 18.563], [3.988, 4.307, 19.022], [8.292, 0.931, 15.374], [1.289, 4.316, 19.048]]}, "structure_after_r2SCAN": {"cell_angstrom": [10.5, 10.5, 30.0], "elements": "Si O O O O O O O O O Si O Si O O Si Si Si O O O O Si O O O O O Si O O Si O O O Si Si O O O O O O O O Si O Si O O Si Si Si O Si Si Si Si O O Si O O Si O O O Si O O Si O O O Hf Hf Hf O O Hf Hf O O O O Hf O O O Hf O O Hf O O O Hf O O Hf Hf Hf O Hf O O O O Hf O Hf O O O Hf Hf O O O O Hf O Hf O Hf O O O O Hf O O O O O O O Hf O O O O Hf Hf O O Ta Ta O O Ta O O O O Ta O Dy O O Ta O Dy O Ta O O O O O", "tags": "10111111100010110000100100100100111111000100100010111111100011001100011121121111111122221112121212122121122122222111212221212212122211211121122211111111111111111111111111", "positions_angstrom": [[10.001, 5.195, 12.346], [1.604, 3.578, 8.869], [8.969, 1.574, 9.994], [0.931, 2.175, 10.902], [8.394, 5.033, 12.069], [7.961, 9.6, 10.036], [4.518, 7.639, 13.335], [6.173, 5.102, 10.703], [5.412, 9.465, 10.832], [5.848, 6.997, 9.232], [1.526, 3.075, 7.336], [8.261, 9.441, 5.605], [6.946, 9.115, 11.26], [1.726, 1.472, 7.271], [10.111, 6.828, 12.381], [0.981, 7.67, 12.301], [8.939, 3.014, 6.251], [4.393, 4.19, 7.278], [9.164, 0.213, 7.728], [5.529, 4.785, 6.22], [4.512, 1.448, 10.268], [5.599, 0.946, 6.433], [9.341, 0.075, 6.11], [0.766, 8.707, 13.615], [7.541, 5.536, 7.789], [2.897, 3.779, 6.672], [4.34, 2.638, 14.502], [0.413, 10.182, 5.848], [8.28, 0.438, 9.048], [2.158, 6.692, 12.809], [4.138, 5.215, 8.511], [7.196, 8.347, 6.237], [0.511, 4.706, 11.144], [7.007, 7.5, 11.711], [0.228, 10.333, 10.168], [10.216, 1.144, 10.961], [1.463, 9.421, 9.761], [6.82, 4.558, 18.432], [1.435, 9.415, 8.088], [3.192, 10.084, 6.2], [8.231, 4.339, 5.548], [7.297, 9.861, 12.614], [5.116, 2.912, 7.974], [6.744, 0.899, 8.763], [8.391, 6.503, 9.921], [7.1, 5.345, 6.23], [7.702, 2.66, 7.275], [7.386, 6.855, 8.733], [2.864, 9.943, 10.346], [7.171, 6.848, 5.549], [1.483, 3.591, 10.468], [4.945, 5.812, 9.836], [3.614, 1.278, 13.989], [9.899, 0.895, 12.484], [4.382, 10.355, 9.993], [7.47, 6.023, 11.188], [4.011, 2.424, 11.423], [1.708, 10.411, 6.832], [7.702, 8.119, 7.766], [9.097, 1.572, 5.459], [5.055, 3.803, 13.62], [4.095, 5.068, 13.358], [4.488, 10.1, 8.429], [6.295, 1.896, 7.572], [1.208, 8.122, 10.761], [3.165, 1.51, 12.474], [5.653, 8.899, 6.255], [4.717, 10.113, 6.82], [10.487, 3.394, 6.762], [3.046, 3.645, 10.961], [3.734, 6.438, 12.58], [3.936, 6.373, 10.969], [4.986, 6.297, 24.194], [3.902, 6.19, 20.436], [2.094, 1.392, 16.805], [6.425, 9.8, 22.668], [7.902, 8.096, 16.554], [3.281, 2.892, 16.929], [6.342, 4.354, 14.452], [7.823, 1.126, 20.048], [5.409, 6.226, 18.821], [0.997, 9.817, 16.805], [6.775, 2.862, 20.592], [9.217, 6.356, 20.203], [2.544, 6.299, 24.143], [1.174, 2.799, 22.662], [10.237, 9.799, 24.194], [5.31, 1.05, 22.376], [6.826, 7.823, 18.425], [5.416, 9.733, 18.452], [8.412, 3.347, 16.346], [10.559, 8.049, 22.38], [2.95, 8.047, 20.132], [5.311, 8.048, 22.381], [4.619, -0.019, 14.035], [10.56, 4.55, 22.378], [0.255, 9.661, 18.801], [2.544, 2.799, 24.136], [4.013, 9.84, 20.241], [9.091, 4.548, 23.771], [6.428, 2.799, 22.672], [8.019, 4.538, 20.051], [10.237, 6.298, 24.194], [8.076, 8.117, 20.025], [8.27, 5.984, 16.2], [5.31, 4.548, 22.38], [2.586, 1.047, 22.18], [9.578, 4.558, 18.465], [1.176, 6.3, 22.668], [2.544, 9.803, 24.141], [3.838, 4.546, 23.768], [7.795, 2.802, 24.15], [7.838, 4.544, 22.187], [9.449, 8.049, 18.327], [4.752, 2.711, 18.18], [10.721, 6.346, 18.826], [7.838, 1.054, 22.187], [3.79, 2.757, 20.143], [7.837, 8.049, 22.186], [4.985, 9.798, 24.192], [3.838, 1.047, 23.766], [9.265, 2.803, 20.285], [6.425, 6.298, 22.67], [6.078, 2.717, 16.613], [3.839, 8.047, 23.77], [7.795, 9.802, 24.141], [9.206, 9.917, 20.068], [2.588, 4.55, 22.182], [1.354, 2.936, 20.499], [9.09, 8.048, 23.77], [10.239, 2.797, 24.191], [10.559, 1.048, 22.376], [6.55, 8.285, 15.152], [5.552, 5.921, 16.756], [4.986, 2.796, 24.194], [6.289, 1.24, 18.644], [1.452, 9.776, 20.523], [2.798, 0.934, 20.118], [7.795, 6.3, 24.143], [0.64, 6.639, 16.485], [6.681, 6.261, 20.505], [2.588, 8.048, 22.186], [1.175, 9.799, 22.666], [9.091, 1.048, 23.771], [7.392, 10.013, 17.326], [1.152, 1.102, 18.783], [2.824, 4.556, 20.088], [6.859, 4.668, 16.258], [9.492, 8.638, 15.52], [5.296, 3.057, 12.201], [7.656, 1.508, 16.807], [1.472, 8.014, 18.753], [1.432, 6.198, 20.527], [6.717, 9.764, 20.424], [0.548, 2.736, 16.941], [4.74, 8.811, 14.85], [2.359, 0.934, 14.936], [10.166, 4.576, 15.84], [4.322, 7.934, 18.665], [3.719, 0.828, 18.244], [1.012, 8.296, 15.588], [10.358, 4.57, 13.78], [9.005, 10.03, 13.723], [2.874, 8.237, 15.387], [10.613, 2.937, 18.889], [4.782, 9.57, 16.618], [9.027, 1.512, 18.255], [4.135, 4.624, 18.651], [8.201, 0.905, 15.219], [1.496, 4.557, 18.667]]}, "notes_on_the_results": {"known_limit": "Where our DFT code holds a lanthanide's 4f shell in the core, it uses pslibrary's PAW files with an added f projector. That projector was set by agreement with VASP, so a repeat in VASP isn't wholly independent. "}, "run_times": ["melt and quench of 2 cells with the learned potential PET-MAD, 64 runs (170 atoms): 2,599 to 6,915 s each on 4 vCPUs (AMD EPYC, Intel Xeon).", "r²SCAN relaxation in our DFT code, 128 runs (170 atoms): 125 to 1,267 s each on 16 vCPUs (AMD EPYC, Intel Xeon).", "HSE06 single point in our DFT code, 4 runs (170 atoms): 543 to 1,200 s each on 16 vCPUs (AMD EPYC, Intel Xeon)."]}